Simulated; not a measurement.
{"formula": "Tl3Zn2F7", "space_group": "I4/mmm", "property": "orbital make-up of the electronic states", "method": {"name": "r²SCAN, with Löwdin's projections of the states", "program": "our DFT code", "known_error": "In our tests on 61 crystals, our DFT code and VASP agreed within 0.05 eV on a centre and 1 point on a share nine times in ten, but another choice of orbitals often changes a share by 10 to 60% of itself, and typically moves a centre by 0.1 eV, or by 0.3 for an early metal's d and 0.7 for a metal's p."}, "notes": ["Our DFT code projects the states on free atoms' orbitals, made orthogonal by Löwdin's method, and our own script averages over energy, so counts and shares are approximate.", "A shell's centre is the mean energy of the middle 80% of its filled states, over all its element's atoms, and its marks are the means around their 10% and 90% points. Its count includes its share of the bonds, so a formally empty shell has one too.", "What a shell has below the lowest energy that is counted, as in the 2s bands of N, O and F, is left out, so its count can be short.", "In our tests against measurement (in arXiv:1505.05245 and arXiv:2007.11150), r²SCAN put the d states of Zn and Cd 1.6 to 3.2 eV too high.", "Energies are from the valence-band top, and states are counted down to −12 eV, or −17 for Tl 6s and Zn 3d. A shell may have gaps between its marks, so its centre is a mean and needn't be a level. Weight in a distant band can pull a mark far out, and the centre too.", "The shares of the highest filled and the lowest empty state are means over any states that are degenerate with them. Those within 0.3 eV can differ, since a flatter band nearby can outweigh that state.", "The rest of the states lies in shells that aren't named, such as most elements' outer s, or in no orbital, as between the atoms. Most metals' empty p shells aren't projected on, so their neighbours' counts and shares take in part of that weight.", "These states are calculated without spin–orbit coupling, which would split Tl 6p.", "The remaining notes are on the crystal's structure and ground state.", "Without spin–orbit coupling, the gap in r²SCAN of a halide of Tl or Pb is typically about 10% too narrow.", "With spin–orbit coupling a gap in r²SCAN is usually too narrow, so it needn't be nearer the real one than the gap without."], "values": {"filled_shells": {"Tl 6s": {"electrons_per_atom": 1.9, "centre_eV": -2.08, "lower_mark_eV": -5.0, "upper_mark_eV": -0.2}, "Tl 6p": {"electrons_per_atom": 0.5, "centre_eV": -3.23, "lower_mark_eV": -4.9, "upper_mark_eV": -1.4}, "Zn 3d": {"electrons_per_atom": 10.0, "centre_eV": -3.72, "lower_mark_eV": -5.3, "upper_mark_eV": -1.7}, "F 2p": {"electrons_per_atom": 5.7, "centre_eV": -2.96, "lower_mark_eV": -5.2, "upper_mark_eV": -1.2}}, "shares_within_0.3_eV_of_the_valence_band_top_percent": {"Tl 6s": 52, "F 2p": 43, "Zn 3d": 3, "Tl 6p": 1, "the rest": 1}, "shares_within_0.3_eV_of_the_conduction_band_bottom_percent": {"Tl 6p": 79, "F 2p": 7, "Tl 6s": 2, "the rest": 12}, "shares_of_the_highest_filled_state_percent": {"Tl 6s": 58, "F 2p": 40, "Zn 3d": 1, "the rest": 1}, "shares_of_the_lowest_empty_state_percent": {"Tl 6p": 79, "F 2p": 6, "Tl 6s": 2, "the rest": 13}}, "structure": {"cell": {"a": 4.109, "c": 22.208}, "sites": [["Tl", "2a", 0, 0, 0], ["Tl", "4e", 0, 0, 0.186], ["Zn", "4e", 0, 0, 0.4071], ["F", "2b", 0, 0, 0.5], ["F", "4e", 0, 0, 0.3175], ["F", "8g", 0, 0.5, 0.0935]], "relaxed_in": "r²SCAN", "starting_structure": "a calculated one, made by putting other elements into a structure from the Materials Project or the Crystallography Open Database and relaxing it with the learned potential PET-OMat"}, "ground_state": {"method": "r²SCAN", "program": "our DFT code", "energy_above_hull_meV_per_atom": 0, "magnetic_order": "none"}, "run_times": {"this_property": ["Our DFT code, r²SCAN single point with density of states (12 atoms, 6×6×6 k-mesh, 14×14×14 k-mesh for the density of states): 27 s on 16 vCPUs (Intel Xeon)."]}}